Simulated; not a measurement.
{"formula": "Ca4Ag2Au", "space_group": "R-3m", "property": "orbital make-up of the electronic states", "method": {"name": "r²SCAN, with Löwdin's projections of the states", "program": "our DFT code", "known_error": "In our tests on 61 crystals, our DFT code and VASP agreed within 0.05 eV on a centre and 1 point on a share nine times in ten, but another choice of orbitals often changes a share by 10 to 60% of itself, and typically moves a centre by 0.1 eV, or by 0.3 for an early metal's d and 0.7 for a metal's p."}, "notes": ["Our DFT code projects the states on free atoms' orbitals, made orthogonal by Löwdin's method, and our own script averages over energy, so counts and shares are approximate.", "A shell's centre is the mean energy of the middle 80% of its filled states, over all its element's atoms, and its marks are the means around their 10% and 90% points. Its count includes its share of the bonds, so a formally empty shell has one too.", "Energies are from the Fermi level, and states are counted down to −12 eV. A shell may have gaps between its marks, so its centre is a mean and needn't be a level. Weight in a distant band can pull a mark far out, and the centre too.", "Densities of states are of both spins, and are converged to about 5%, except beside narrow peaks and in dips. Those at the Fermi level are averaged over about 0.1 eV, so beside a steep edge they take in its tail.", "The rest of the states lies in shells that aren't named, such as most elements' outer s, or in no orbital, as between the atoms. Most metals' empty p shells aren't projected on, so their neighbours' counts and shares take in part of that weight.", "The empty d shell of Ca is projected on for the shares, and not for the counts.", "The d shell of Ca is wide enough to take in part of the neighbours' states, so its weight at the Fermi level can be too high.", "These states are calculated without spin–orbit coupling, which would split Au 5d."], "structure": {"cell": {"a": 5.157, "c": 25.332}, "sites": [["Ca", "6c", 0, 0, 0.1235], ["Ca", "6c", 0, 0, 0.3733], ["Ag", "6c", 0, 0, 0.2499], ["Au", "3a", 0, 0, 0]], "relaxed_in": "r²SCAN", "starting_structure": "a calculated one from the Alexandria database"}, "values": {"filled_shells": {"Ag 4d": {"electrons_per_atom": 9.9, "centre_eV": -5.22, "lower_mark_eV": -5.4, "upper_mark_eV": -4.8}, "Au 5d": {"electrons_per_atom": 9.8, "centre_eV": -4.7, "lower_mark_eV": -5.2, "upper_mark_eV": -4.3}}, "states_at_the_fermi_level_per_eV_per_atom": 0.92, "mean_states_per_eV_per_atom_in_ranges_from_the_fermi_level": {"−1.5 to 0 eV": 0.43, "−0.3 to 0 eV": 0.6, "0 to 0.3 eV": 0.82, "0 to 1.5 eV": 0.73}, "shares_at_the_fermi_level_percent": {"Ca 3d": 62, "Ag 4d": 1, "Au 5d": 1, "the rest": 36}, "states_at_the_fermi_level_per_eV_per_atom_of_its_element": {"Ca 3d": 1.0, "Ag 4d": 0.027, "Au 5d": 0.037}}, "ground_state": {"method": "r²SCAN", "program": "our DFT code", "energy_above_hull_meV_per_atom": 84, "magnetic_order": "none"}, "notes_on_the_results": {"notes": ["Within 1.5 eV of the Fermi level the density of states, per eV and atom and averaged over about 0.1 eV, is highest (0.99) at +1.15 eV. Within 1.5 eV of the Fermi level it is lowest (0.27) at −1.15 eV."]}, "run_times": {"this_property": ["Our DFT code, r²SCAN single point with density of states, 2 runs (7 atoms, 8×8×8 k-mesh, 15×15×15 k-mesh for the density of states): 17 to 66 s each on 16 vCPUs.", "Of these, the runs added for the analysis of the shells (methods run: r²SCAN) used 4.5 vCPU-minutes.", "Of these, the runs added for the analysis of the Fermi level (methods run: r²SCAN) used 18 vCPU-minutes.", "A calculation may also rest on runs that weren't added for it."]}}